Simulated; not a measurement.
{"formula": "Nb14PdPt", "space_group": "Cmmm", "property": "Bader charges", "method": {"name": "r²SCAN, with Bader's analysis of the density", "program": "our DFT code", "known_error": "In our tests on over 100 crystals, our DFT code's and VASP's mean charges of an element differed by 0.01 e in the median, and by about 0.3 e at most, in perchlorates, where our DFT code's match a calculation with all the electrons."}, "notes": ["Sites are numbered by element in the order of the structure's list, and are given only where an element's atoms differ by 0.05 e or more.", "A Bader charge is not an oxidation state: in a salt it's usually smaller, and in an alloy it also counts how the atoms share the space.", "Our own script averages the atoms' charges, and gives any maximum of the density on a bond between two like atoms of a non-metal or metalloid to those atoms.", "Electrons between the atoms, as in an electride, count as an atom's unless the density has a maximum there.", "The values leave out spin–orbit coupling."], "structure": {"cell": {"a": 6.644, "b": 9.342, "c": 9.064}, "sites": [["Nb", "2a", 0, 0, 0], ["Nb", "2b", 0.5, 0, 0], ["Nb", "4e", 0.25, 0.25, 0], ["Nb", "4f", 0.25, 0.25, 0.5], ["Nb", "8n", 0, 0.2499, 0.2556], ["Nb", "8o", 0.2497, 0, 0.2522], ["Pd", "2c", 0.5, 0, 0.5], ["Pt", "2d", 0, 0, 0.5]], "relaxed_in": "r²SCAN", "starting_structure": "a calculated one from the Alexandria database"}, "values": {"mean_charges_e": {"Nb": 0.21, "Pd": -1.24, "Pt": -1.77}, "charges_of_unlike_sites_e": {"Nb1": -0.01, "Nb2": 0.0, "Nb3": 0.09, "Nb4": 0.56, "Nb5": 0.1, "Nb6": 0.33}, "mean_basin_volumes_Å3": {"Nb": 17.1, "Pd": 19.7, "Pt": 22.6}}, "ground_state": {"method": "r²SCAN", "program": "our DFT code", "energy_above_hull_meV_per_atom": 38, "magnetic_order": "none"}, "run_times": {"this_property": ["Our DFT code, r²SCAN single point with Bader charges (16 atoms, 768 k-points): 31 s on 16 vCPUs (AMD EPYC)."]}}